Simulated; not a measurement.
{"formula": "BaU2S5", "space_group": "P2_1/c", "property": "refractive index and optical absorption", "method": {"name": "r²SCAN by independent particles, moved to HSE06's gap, without excitons, local fields, phonons or spin–orbit coupling", "program": "dft", "known_error": "We have no test on magnets, and in our tests on 54 other crystals with direct gaps over 1.2 eV, it missed the refractive index measured below the gap by 3% on average."}, "notes": ["Spin–orbit coupling, which is left out, splits a partly filled f shell, and may change the gap and this spectrum markedly.", "The onsets share the error of HSE06's gap. We have no test on such magnets, and in our tests on four magnetic dioxides of actinides HSE06 missed the measured gap by 0.3 eV on average.", "Coordinates of k are in the reciprocal axes of the conventional cell.", "The remaining notes are on the crystal's structure and ground state.", "A partly filled 5f shell has several states in r²SCAN, and a calculation can end in one that is up to 0.1 eV per atom above the lowest, with another gap and another ranking of the magnetic orders.", "The ground state's moments on uranium are the spins alone, without the orbital moments that spin–orbit coupling brings. The real moments on uranium, and their order, may be quite different, or they may vanish.", "r²SCAN puts the filled 5f levels of uranium too high and the empty ones too low, so the real gap may be much wider than r²SCAN's.", "r²SCAN can choose the wrong magnetic order, or give one to a crystal that really has none."], "caution": "Some of these results are doubtful; see the notes after them.", "values": {"refractive_index_at_long_wavelengths": 2.73, "electronic_permittivity": 7.48, "refractive_index_at_589_nm": 3.04, "refractive_index_at_589_nm_by_polarisation": {"at 8° from c": 2.89, "along b": 3.07, "nearly perpendicular to the bc plane": 3.14}, "birefringence_at_long_wavelengths": 0.156, "birefringence_at_589_nm": 0.252, "abbe_number": null, "onset_of_direct_absorption_at_1_per_μm_eV": 1.82, "onset_above_band_gap_eV": 0.0, "onset_of_direct_absorption_at_10_per_μm_eV": 1.84, "direct_absorption_at_589_nm_per_μm": 12, "efficiency_of_an_ideal_solar_cell_0.5_μm_thick_by_direct_absorption_percent": 26.7}, "structure": {"cell": {"a": 8.502, "b": 7.601, "c": 11.88, "beta": 90.63}, "sites": [["Ba", "4e", 0.0089, 0.054, 0.3316], ["U", "4e", 0.2546, 0.5638, 0.4932], ["U", "4e", 0.4974, 0.5183, 0.1785], ["S", "4e", 0.0335, 0.1768, 0.0722], ["S", "4e", 0.2759, 0.6877, 0.7139], ["S", "4e", 0.283, 0.1589, 0.811], ["S", "4e", 0.2943, 0.5487, 0.9978], ["S", "4e", 0.4603, 0.1585, 0.1004]], "relaxed_in": "r²SCAN", "starting_structure": "a measured one from the Crystallography Open Database"}, "ground_state": {"method": "r²SCAN", "program": "dft", "energy_above_hull_meV_per_atom": 0, "magnetic_order": "ferromagnetic"}, "notes_on_the_results": {"notes": ["Every transition is moved up by 1.40 eV, which makes the least direct gap 1.82 eV, as in HSE06. That is also its band gap.", "The transition across r²SCAN's least direct gap, at a point near k = (0.08, 0.19, −0.31), is weak: its Kane energy 2|p|²/m is 0.03 eV, as a mean over polarisations. Several states lie at each end, and the Kane energy is summed over those at one end. The first transition at that point whose mean Kane energy is 1 eV or more lies 2.36 eV higher. But absorption is strong just above that gap, so the transition across the least direct gap doesn't describe the edge.", "The polarisations' onsets lie close together: their spread, from where one reaches 1 per μm to where all do, is 0.03 eV.", "Up to 9 eV, the mean ε₂, smoothed by 0.1 eV, has peaks of 3.2 at 2.2 eV, 6.6 at 4.5 eV and 8.8 at 8.4 eV.", "Light of 589 nm lies above the direct gap, so the index there is the real part of a complex one, which we haven't tested and which can change fast with the wavelength. The mean index doesn't rise from 656 nm to 486, where it is 3.14 and 2.68, so it has no Abbe number.", "Sunlight (AM1.5G) offers 19.0 mA/cm² above the band gap of 1.82 eV, of which a film 500 nm thick on a mirror, with no reflection at its front, absorbs 19.0. With only the radiative loss of a perfect absorber with that gap, a film's efficiency would be 26.7%. That is as uncertain as the absorption near the edge.", "The shift exceeds the gap that it corrects, so the strength of the absorption near the edge is uncertain. Where that absorption is strong, the index is uncertain too, even at long wavelengths. In a magnet one shift for all transitions is crude, and those within an ion's own shell, which colour many such crystals, are missing. With uranium, spin–orbit coupling could lower the edge by anything from almost nothing to about 1.2 eV, and no value from this spectrum is corrected for that. If p, d or f levels of uranium form a band edge, spin–orbit coupling mixes them, which can brighten a weak or forbidden transition, though not one that parity forbids. r²SCAN misplaces the f levels of uranium, so the transitions from or to them are unreliable.", "The remaining notes are on the crystal's structure and ground state.", "The ground state's band edges weren't searched for again with spin–orbit coupling, so its gap with that may be too wide."]}, "run_times": {"this_property": ["HSE06 single point with band energies, 2 runs (32 atoms, 12 k-points, bands at 7 k-points, spin-polarised): 62 to 87 min each on 32 vCPUs.", "PBEsol+U single point, 2 runs (32 atoms, 4 k-points, spin-polarised): 62 s to 11 min each on 4 vCPUs (AMD EPYC).", "PBEsol+U search for the lowest filling of the orbitals (32 atoms, 4 k-points, spin-polarised, light settings): 14 min on 4 vCPUs (AMD EPYC).", "r²SCAN single point with independent-particle optics, with its SCF unconverged, 2 runs (32 atoms, 60 k-points, spin-polarised): 6.5 min (1 k-point for the optics, 156 empty bands) and 9.8 min (257 empty bands) on 16 vCPUs (AMD EPYC).", "r²SCAN single point with independent-particle optics, 2 runs (32 atoms, 60 k-points, spin-polarised): 12 min (1 k-point for the optics, 156 empty bands) and 65 min (257 empty bands, k·p interpolation between the k-points) on 32 vCPUs.", "Together these used 127 vCPU-hours."]}}